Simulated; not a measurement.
{"formula": "PtSO4", "space_group": "P4_2/m", "property": "spin–orbit splittings at the band edges", "method": {"name": "r²SCAN with spin–orbit coupling", "program": "dft", "known_error": "In our tests on 11 semiconductors with no atom heavier than tellurium, r²SCAN's split-off energies were typically 5% under the measured ones (in Carrier and Wei, arXiv:cond-mat/0403409), while its gaps are usually too narrow, and its spin splittings have had only one test against measurement (Sakano et al., arXiv:1205.3005)."}, "notes": ["The bands, and so the gap, were made self-consistent with spin–orbit coupling, with no atom moved.", "The crystal has an inversion, which with time reversal keeps every level twofold, so no band's spins are split.", "Coordinates of k are in the reciprocal axes of the conventional cell.", "The remaining notes are on the crystal's structure and ground state.", "In our tests on compounds of Rh, Ir, Pd, Pt or Au with oxygen or a halogen, the gap in r²SCAN was typically 30 to 50% narrower than HSE06's, which may itself be too wide.", "With spin–orbit coupling a gap in r²SCAN is usually too narrow, so it needn't be nearer the real one than the gap without."], "values": {"r²SCAN_gap_without_the_coupling_eV": 2.64, "r²SCAN_gap_with_the_coupling_eV": 2.48, "valence_top_at": "M", "conduction_bottom_at": "near k = (0.08, 0.04, 0.5)", "valence_spin_splitting_meV": 0, "valence_spin_splitting_coefficient_α_eV_Å": 0, "conduction_spin_splitting_meV": 0, "conduction_spin_splitting_coefficient_α_eV_Å": 0}, "structure": {"cell": {"a": 4.321, "c": 8.829}, "sites": [["Pt", "2c", 0, 0.5, 0], ["S", "2e", 0, 0, 0.25], ["O", "8k", 0.1874, 0.2173, 0.1571]], "relaxed_in": "r²SCAN", "starting_structure": "a calculated one from the Open Quantum Materials Database"}, "ground_state": {"method": "r²SCAN", "program": "dft", "energy_above_hull_meV_per_atom": 0, "magnetic_order": "none"}, "notes_on_the_results": {"notes": ["Without the coupling, neither edge is a threefold level that lies clear of the other bands, so no split-off energy is given.", "The remaining notes are on the crystal's structure and ground state.", "An estimate puts this formula's other structure higher. It rests on a stored DFT result in the DFT code's r²SCAN+rVV10, shifted by a fit to the scale of the DFT code's r²SCAN. Only the shift depends on a structure that a learned potential relaxed."]}, "run_times": {"this_property": ["r²SCAN+SOC single point with band energies (12 atoms, 64 k-points, with a search for the band edges over many further k-points): 9 s on 16 vCPUs (AMD EPYC)."]}}